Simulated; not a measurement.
{"formula": "K2CaMgSb2", "space_group": "P-4m2", "property": "band gap", "method": {"name": "HSE06, without phonons or spin–orbit coupling, but for the values that name the coupling", "program": "dft", "known_error": "In our tests on 150 semiconductors to which it gave 1 to 4 eV, HSE06 missed the measured gap by 0.3 eV on average, and was up to about 1 eV too narrow in ionic ones."}, "notes": ["The change that spin–orbit coupling makes to the gap is from HSE06 made self-consistent with it.", "In our tests on 16 gaps under 4 eV, HSE06 with the coupling was 0.2 eV narrower than measured on average, and it can be 1 eV narrower in an ionic crystal."], "structure": {"cell": {"a": 5.021, "c": 8.243}, "sites": [["K", "2g", 0, 0.5, 0.3586], ["Ca", "1a", 0, 0, 0], ["Mg", "1b", 0.5, 0.5, 0], ["Sb", "2g", 0, 0.5, 0.7927]], "relaxed_in": "r²SCAN+rVV10", "starting_structure": "a calculated one from the Open Quantum Materials Database"}, "values": {"band_gap_eV": 1.98, "gap_type": "direct", "valence_top_at": "Γ", "conduction_bottom_at": "Γ", "least_direct_gap_eV": 1.98, "band_gap_with_spin_orbit_eV": 1.8, "least_direct_gap_with_spin_orbit_eV": 1.8}, "ground_state": {"method": "r²SCAN+rVV10", "program": "dft", "energy_above_hull_meV_per_atom": 12, "band_gap_eV": 1.81, "band_gap_with_spin_orbit_eV": 1.66, "magnetic_order": "none"}, "notes_on_the_results": {"notes": ["The valence bands are as high at Z, to within 0.01 eV."]}, "run_times": {"this_property": ["HSE06 single point with band energies, 2 runs (6 atoms): 9 s (18 k-points, bands at 1 k-point) and 14 s (75 k-points, bands at 5 k-points) on 16 vCPUs (Intel Xeon).", "HSE06+SOC single point with band energies (6 atoms, 18 k-points, bands at 1 k-point): 19 s on 16 vCPUs (AMD EPYC).", "Together these used 11 vCPU-minutes."]}}